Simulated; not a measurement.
{"formula": "Ca2AsP", "space_group": "P-6m2", "property": "electric field gradients and quadrupole couplings", "method": {"name": "r²SCAN+rVV10", "program": "dft", "known_error": "In our tests on 74 crystals, 83 quadrupole couplings of various elements lay typically 10% from the measured ones, and within 25% four times in five, though small ones can be far off."}, "notes": ["The gradients are for atoms at rest. Vzz is the tensor's principal value of largest size. A coupling is the size of eQVzz/h, for the isotope's tabulated quadrupole moment Q (Stone, IAEA, INDC(NDS)-0833, 2021). A site's number counts its element's sites in the structure's order."], "caution": "The crystal's structure or ground state is in some doubt; see the notes after the results.", "structure": {"cell": {"a": 4.532, "c": 11.193}, "sites": [["Ca", "1a", 0, 0, 0], ["Ca", "1d", "1/3", "2/3", 0.5], ["Ca", "2i", "2/3", "1/3", 0.2441], ["As", "2g", 0, 0, 0.3848], ["P", "2h", "1/3", "2/3", 0.1039]], "relaxed_in": "r²SCAN+rVV10", "starting_structure": "a calculated one from the Alexandria database"}, "values": {"sites": {"Ca1": {"Vzz_1e21_V_per_m2": -0.4, "asymmetry": 0.0, "isotope": "43Ca", "quadrupole_coupling_size_MHz": 0.398, "highest_NQR_line_MHz": 0.085}, "Ca2": {"Vzz_1e21_V_per_m2": -0.35, "asymmetry": 0.0, "isotope": "43Ca", "quadrupole_coupling_size_MHz": 0.344, "highest_NQR_line_MHz": 0.074}, "Ca3": {"Vzz_1e21_V_per_m2": 0.0}, "As": {"Vzz_1e21_V_per_m2": 33.9, "asymmetry": 0.0, "Vzz_axis": "along c (towards a neighbouring As)", "isotope": "75As", "quadrupole_coupling_size_MHz": 255, "highest_NQR_line_MHz": 128}, "P": {"Vzz_1e21_V_per_m2": 12.3, "asymmetry": 0.0}}}, "ground_state": {"method": "r²SCAN+rVV10", "program": "dft", "energy_above_hull_meV_per_atom": 17, "magnetic_order": "none"}, "notes_on_the_results": {"notes": ["By Löwdin's projections, As's p orbital along the axis of Vzz holds 0.96 electrons, and the two across it 1.52 each on average. These counts move charge from anions to cations, so they compare only between sites with like neighbours, and to about 0.03 electron. In our tests such counts followed large changes of a gradient, but not always those of about 10%.", "At Ca3, Vzz is under 0.005 in size, and is counted as zero.", "The remaining notes are on the crystal's structure and ground state.", "In r²SCAN+rVV10, a gap as narrow as this crystal's is often half the real one, or less."]}, "run_times": {"this_property": ["r²SCAN+rVV10 single point with electric field gradients (8 atoms, 256 k-points): 17 s on 4 vCPUs (AMD EPYC).", "r²SCAN+rVV10 single point (8 atoms, 256 k-points): 17 s on 4 vCPUs (AMD EPYC).", "Together these used 2.3 vCPU-minutes."]}}